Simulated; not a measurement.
{"formula": "RbFeSi3O8", "space_group": "P-1", "property": "relaxed structure and formation energy", "method": {"name": "r²SCAN+U (U = 2.5 eV on Fe)", "program": "dft", "known_error": "On oxides and halides with a U in our tests, it missed measured formation enthalpies by 0.03 eV per atom and volumes by 1% on average. Its competing phases and elements may have used any of our builds. Put on one zero, their energies agreed within 0.13 meV per atom in nine of ten, but about one magnetic run in fifty ended in another state."}, "notes": ["A learned potential took the relaxation's first steps, and DFT finished it. No distortion of lower symmetry was looked for, except any that an order of spins or orbitals brings, so the crystal may be unstable against one.", "The hull is built from a list of measured and predicted phases of these elements, in the same method. Most of those were relaxed by a learned potential and then loosely by DFT, which in a few left the potential's cell as it was.", "The energies of the metals with a U, and of O₂, F₂ and Cl₂, each have a shift that is fitted to measured formation enthalpies.", "A label such as Si1 counts that element's sites, in the structure's order.", "The formation energy is relative to bcc Rb, Fe's fitted energy, diamond Si and O₂'s fitted energy.", "Our list of phases has no other structure of this formula, so none was compared.", "In our tests on oxides, the gap in r²SCAN with a U missed measured ones by 0.5 eV on average, and was about as often too wide as too narrow.", "r²SCAN+U can choose the wrong magnetic order, or give one to a crystal that really has none."], "values": {"formation_energy_eV_per_atom": -2.772, "energy_above_hull_meV_per_atom": 0, "band_gap_eV": 3.67, "gap_is_direct": false, "least_direct_gap_eV": 3.68, "density_g_per_cm3": 3.0, "volume_Å3_per_atom": 15.06, "magnetic_order": "antiferromagnetic", "kind_of_order_is_decided_in_this_method": true, "net_moment_μB_per_formula_unit": 0.0, "dimensions_of_bonding": 3, "is_polar": false, "nearest_neighbours_Å": {"Si–O": 1.6, "Fe–O": 1.86, "Rb–O": 2.91}, "neighbours": {"Rb": "10 O at 2.91 to 3.44 Å [1 more O at 4.10 Å]", "Fe": "4 O (2 at 1.86, 1 at 1.87 and 1 at 1.88 Å) [FeO₄ tetrahedron, angles 104 to 116°]", "Si1, Si2 and Si3": "4 O at 1.60 to 1.64 Å [SiO₄ tetrahedron, angles 104 to 114°]", "O1": "1 Si at 1.60 Å, 1 Fe at 1.88 Å (Si–O–Fe 141°) and 2 Rb at 2.97 and 3.05 Å", "O2, O3 and O7": "1 Si at 1.60 to 1.61 Å, 1 Fe at 1.86 to 1.87 Å (Si–O–Fe 132 to 146°) and 1 Rb at 2.91 to 3.08 Å", "O4 and O8": "2 Si at 1.62 to 1.63 Å (146 to 156° apart) and 1 Rb at 3.25 to 3.29 Å", "O5": "2 Si at 1.63 and 1.64 Å (129° apart) and 1 Rb at 3.44 Å", "O6": "2 Si at 1.62 and 1.64 Å (142° apart) and 2 Rb at 3.02 and 3.36 Å"}, "shortest_distances_of_other_pairs_Å": {"Si–Si": 2.95, "Fe–Si": 3.17, "Rb–Si": 3.65, "Rb–Fe": 3.73}, "lowest_mixture_of_other_formulas": [{"formula": "Rb2Si7O15", "space_group": "Cc", "share_of_atoms": 0.739, "formation_energy_eV_per_atom": -3.016, "structure_is_by_analogy": true}, {"formula": "Fe2O3", "space_group": "R-3c", "share_of_atoms": 0.154, "formation_energy_eV_per_atom": -1.703, "structure_is_from": "the Materials Project"}, {"formula": "RbFeSiO4", "space_group": "P6_3", "share_of_atoms": 0.108, "formation_energy_eV_per_atom": -2.435, "structure_is_from": "our own calculations"}], "energy_above_that_mixture_meV_per_atom": -21}, "structure": {"cell": {"a": 7.414, "b": 7.754, "c": 8.174, "alpha": 111.39, "beta": 104.67, "gamma": 104.43}, "sites": [["Rb", "2i", 0.1398, 0.2941, 0.2821], ["Fe", "2i", 0.208, 0.8137, 0.201], ["Si", "2i", 0.2441, 0.1942, 0.8287], ["Si", "2i", 0.3343, 0.5932, 0.8411], ["Si", "2i", 0.3522, 0.8283, 0.6067], ["O", "2i", 0.0343, 0.1449, 0.8561], ["O", "2i", 0.2051, 0.6484, 0.967], ["O", "2i", 0.2554, 0.7171, 0.3782], ["O", "2i", 0.2501, -0.0122, 0.6873], ["O", "2i", 0.2782, 0.3516, 0.7398], ["O", "2i", 0.2806, 0.6495, 0.6665], ["O", "2i", 0.4065, 0.0683, 0.3037], ["O", "2i", 0.4239, 0.2938, 0.0374]], "relaxed_in": "r²SCAN+U (U = 2.5 eV on Fe)", "before_relaxation": {"source": "a guess, made by putting other elements into another crystal's structure, and relaxing or resizing it with learned potentials", "space_group": "P-1", "cell": {"a": 7.451, "b": 7.762, "c": 8.185, "alpha": 111.06, "beta": 105.15, "gamma": 103.76}, "sites": [["Rb", "2i", 0.1396, 0.2975, 0.2809], ["Fe", "2i", 0.2106, 0.8185, 0.2058], ["Si", "2i", 0.2432, 0.2004, 0.8302], ["Si", "2i", 0.3376, 0.5996, 0.8453], ["Si", "2i", 0.3538, 0.835, 0.6095], ["O", "2i", 0.0343, 0.1468, 0.8557], ["O", "2i", 0.2155, 0.6611, 0.9764], ["O", "2i", 0.2542, 0.7206, 0.3819], ["O", "2i", 0.259, 0.0012, 0.689], ["O", "2i", 0.2724, 0.3583, 0.7415], ["O", "2i", 0.2815, 0.6626, 0.6753], ["O", "2i", 0.406, 0.0688, 0.3058], ["O", "2i", 0.421, 0.3003, 0.0399]]}}, "notes_on_the_results": {"notes": ["Through its 4 O, Fe shares corners with 4 Si. Through their 4 O, Si1 and Si2 each share corners with 1 Fe and 3 Si (Si–O–Si 129 to 156°). Through its 4 O, Si3 shares corners with 2 Fe and 2 Si (Si–O–Si 142 to 156°). That count leaves out Rb.", "Occupations of the d shells' natural orbitals, out of 1 for each spin, with U = 2.5 eV on Fe: Fe, majority 1.00 × 2, 0.99 × 3 and minority 0.21, 0.18, 0.17, 0.12, 0.11.", "The band gap is indirect, from Γ to the zone-boundary point k = (0.5, 0, −0.5). The least direct gap lies at Γ. Here k is in the reciprocal axes of the conventional cell."]}, "run_times": {"relaxation_and_ground_state": ["The learned potential PET-OMat, first guess at the structure, which DFT may not use (26 atoms): 15 s on 4 vCPUs (AMD EPYC).", "r²SCAN+U single point, 26 runs (spin-polarised): from 7 s (26 atoms, 18 k-points, light settings) to 82 s (26 atoms, 120 k-points) on 16 vCPUs, summing to 5.9 min.", "r²SCAN+U single point (26 atoms, 18 k-points, light settings): 11 s on 4 vCPUs (AMD EPYC).", "r²SCAN+U relaxation (26 atoms, 3×3×3 k-mesh, spin-polarised, 6 steps): 23 s on 16 vCPUs (AMD EPYC).", "r²SCAN+U single point with band energies, 2 runs (26 atoms, 120 k-points, spin-polarised): 63 s (bands at 38 k-points) and 84 s (bands at 124 k-points) on 16 vCPUs (AMD EPYC).", "Together these used 2.4 vCPU-hours."]}}